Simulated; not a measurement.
{"formula": "SnS2", "space_group": "R-3m", "property": "electronic permittivity and Born charges", "method": {"name": "HSE06 perturbation theory, with the ions held, on the structure from r²SCAN+rVV10", "program": "dft", "known_error": "In our tests of HSE06 on 19 crystals without moments, the electronic permittivity was typically 2% from the measured one, and at worst 35% too low."}, "notes": ["The indices and the reflectance, at normal incidence, hold well below the gap and above the vibrations, and the polarisability is by Clausius and Mossotti's relation. A single permittivity is a mean over directions, and the single index and the reflectance follow from the mean electronic permittivity. The principal indices are listed lowest first, and the birefringence is their spread.", "Tensors have x along a and y in the plane of a and b, and a Born tensor is that of the atom at its site's listed position, with a row for each direction of the field. An element's sites are numbered in the structure's order.", "The structure's stability wasn't tested in HSE06.", "The values leave out spin–orbit coupling.", "The remaining notes are on the crystal's structure and ground state.", "The gap in r²SCAN+rVV10 is typically 20 to 30% too narrow, by our tests."], "structure": {"cell": {"a": 3.661, "c": 53.7}, "sites": [["Sn", "3a", 0, 0, 0], ["Sn", "6c", 0, 0, 0.4445], ["S", "6c", 0, 0, 0.1385], ["S", "6c", 0, 0, 0.2494], ["S", "6c", 0, 0, 0.3606]], "relaxed_in": "r²SCAN+rVV10", "starting_structure": "a calculated one from the Materials Cloud three-dimensional crystals database, as copied in the data set Massive Atomic Diversity"}, "values": {"electronic_permittivity": 6.44, "refractive_index": 2.54, "principal_refractive_indices": [2.199, 2.69, 2.69], "birefringence": 0.491, "reflectance_below_the_gap": 0.189, "electronic_polarisability_Å3_per_formula_unit": 10.7, "electronic_permittivity_tensor": [[7.24, 0, 0], [0, 7.24, 0], [0, 0, 4.84]], "born_charges_e": [{"site": "Sn1", "mean": 3.94, "tensor": [[5.0, 0, 0], [0, 5.0, 0], [0, 0, 1.82]]}, {"site": "Sn2", "mean": 3.93, "tensor": [[5.0, 0, 0], [0, 5.0, 0], [0, 0, 1.8]]}, {"site": "S1", "mean": -1.98, "tensor": [[-2.52, 0, 0], [0, -2.52, 0], [0, 0, -0.9]]}, {"site": "S2", "mean": -1.96, "tensor": [[-2.49, 0, 0], [0, -2.49, 0], [0, 0, -0.9]]}, {"site": "S3", "mean": -1.96, "tensor": [[-2.49, 0, 0], [0, -2.49, 0], [0, 0, -0.9]]}]}, "measured": ["Measured on SnS2 (P-3m1): electronic permittivity 5.7 (along c, infrared reflectivity).", "Measured on SnS2 (P-3m1): electronic permittivity 7.6 (in the basal plane).", "Measured on SnS2 (P-3m1): refractive index 2.85 (at 589 nm, middle principal value).", "Measured on SnS2 (CdI2 type, P-3m1): refractive index 2.72 (single crystal, at 2100 nm, in the basal plane, 300 K, reflectivity).", "Measured on SnS2 (P-3m1): refractive index 2.16 (along c).", "Measured on SnS2 (CdI2 type, P-3m1): size of the birefringence 0.69 (single crystal, at 690 nm)."], "ground_state": {"method": "r²SCAN+rVV10", "program": "dft", "energy_above_hull_meV_per_atom": 0, "magnetic_order": "none"}, "notes_on_the_results": {"notes": ["The field's k-mesh was a little too coarse. So the response is corrected by two thirds of the change that r²SCAN shows from that mesh to a converged one, since HSE06's electronic permittivity changed by about that share in our tests. Uncorrected, its mean is 6.40."]}, "run_times": {"this_property": ["HSE06 single point (9 atoms, 25 k-points): 11 s on 16 vCPUs (AMD EPYC).", "HSE06 DFPT permittivity and Born charges with their ground state, 2 runs (9 atoms): 4.0 min (25 k-points) and 22 min (100 k-points) on 16 vCPUs.", "r²SCAN DFPT permittivity and Born charges with their ground state, 2 runs (9 atoms, 100 k-points): 30 s and 2.8 min (240-point k-mesh for the field's response in a reduced basis) on 16 vCPUs (AMD EPYC).", "Together these used 7.9 vCPU-hours."]}}